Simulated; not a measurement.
{"formula": "Cs2NaErCl6", "space_group": "Fm-3m", "property": "point defect", "of": {"defect": "Na on Er's site"}, "method": {"name": "r²SCAN+rVV10 supercell at one k-point, searched from several starting structures in PBEsol, corrected for its size, and set against HSE06's band edges", "program": "VASP 6.6.1, with our DFT code for the band edges and the permittivity, and pydefect 0.10.1 for the correction"}, "notes": ["Charges from +4 to −2 were calculated, in a supercell of 50 atoms whose images lie 10.6 Å apart. There, at one mean-value k-point, away from Γ, VASP relaxed 27 defect structures with PBEsol, and then, with r²SCAN+rVV10, the best at each charge that the defect held. A relaxation stops, often at its first step in the second functional, once it is predicted to gain under 4 meV more in the first or 8 meV in the second, and that gain is counted. One that runs out of steps may have up to 50 meV left. The size correction (after Kumagai and Oba) uses a static permittivity of 7.1.", "This Na has no valence electron left to give once the defect's charge is −2, so at 0 and +2 the further holes are on the host's atoms. Only the nearest neighbours are listed, so longer bonds may be left out.", "The remaining notes are on the crystal's structure and ground state.", "Er is calculated as trivalent, with its 4f electrons held in the core, so their moment and levels are left out. Its PAW file is pslibrary's, regenerated with an added f projector that was set by agreement with VASP.", "The gap in r²SCAN+rVV10 is usually too narrow, but the 4f levels that are left out, above all Pr's and Tb's, can really lie inside a wide gap, and make the real one narrower still."], "caution": "Some of these results are doubtful; see the notes after them.", "values": {"stable_charges": null, "transition_levels": null, "formation_energy_with_fermi_level_at_valence_band_top_eV": null, "formation_energy_with_fermi_level_in_mid_gap_eV": null}, "structure": {"cell": {"a": 10.59}, "sites": [["Cs", "8c", 0.25, 0.25, 0.25], ["Na", "4a", 0, 0, 0], ["Er", "4b", 0.5, 0.5, 0.5], ["Cl", "24e", 0.2555, 0, 0]], "relaxed_in": "r²SCAN+rVV10", "starting_structure": "a calculated one from the Materials Project"}, "ground_state": {"method": "r²SCAN+rVV10", "program": "our DFT code", "energy_above_hull_meV_per_atom": 0, "magnetic_order_without_4f_moments": "none"}, "notes_on_the_results": {"notes": ["The band edges are HSE06's, by our DFT code, 6.7 eV apart. Aligned by the mean electrostatic potential, HSE06's valence-band top lies 0.56 eV below r²SCAN+rVV10's, and its conduction-band bottom 0.31 eV above r²SCAN+rVV10's, whose gap is 5.85 eV with the supercell's settings. The 4f electrons of Er are held in the core, so any band edge, level or trapping that they would bring is left out. Unless it is said below, a deep level stays put while those edges move, so its depth changes by that edge's shift.", "The defect's levels aren't settled, since at a charge of 0 a run didn't finish or didn't settle, and at a charge of +4 the whole cell rearranged. Started from the same rearrangement, the perfect supercell gains nothing that matters in PBEsol, so the rearrangement is the defect's own, and reaches too far for this cell.", "The study goes on without counting those runs of the defect, so none of the numbers below is settled. That leaves no calculated state at a charge of +4, though one there may be stable. It may lie far lower, so any formation energy below may be far too high, and any charge beyond those that were calculated is a guess. As the Fermi level rises through the gap, the defect's charge goes from +3 to +2, then +1, then 0, then −1, then −2. (+3/+2) lies 0.19 eV above the valence-band top and 6.52 eV below the conduction-band bottom. (+2/+1) lies 0.56 eV above the valence-band top and 6.15 eV below the conduction-band bottom. (+1/0) lies 1.16 eV above the valence-band top and 5.55 eV below the conduction-band bottom. (0/−1) lies 1.39 eV above the valence-band top and 5.32 eV below the conduction-band bottom. (−1/−2) lies 1.74 eV above the valence-band top and 4.97 eV below the conduction-band bottom.", "At a charge of −2, it has 6 Cl at 2.70 Å, where Er had 6 Cl at 2.59 Å. At a charge of −1, with one unpaired electron and 96% of the atoms' spin on two Cl, it has 6 Cl at 2.60 to 2.74 Å, where Er had 6 Cl at 2.59 Å. At a charge of 0, it has 6 Cl at 2.52 to 2.87 Å, where Er had 6 Cl at 2.59 Å, and lies 0.3 Å off the site, and 2 Cl atoms have moved 0.9 to 1.0 Å off their sites, and two Cl have formed a bond of 1.99 Å. At a charge of +1, with one unpaired electron and 97% of the atoms' spin on two Cl, it has 5 Cl at 2.53 to 2.71 Å, where Er had 6 Cl at 2.59 Å (of which 1 Cl is now 3.36 Å away), and lies 0.3 Å off the site, and one Cl atom has moved 2.6 Å off its site, and two Cl have formed a bond of 2.14 Å. At a charge of +2, it has 4 Cl at 2.46 to 2.66 Å, where Er had 6 Cl at 2.59 Å (of which 2 Cl are now 3.56 to 3.72 Å away), and lies 0.6 Å off the site, and 2 Cl atoms have moved 2.0 to 2.4 Å off their sites, and two Cl have formed a bond of 2.14 Å.", "Formation energy, not settled: −0.12 eV with the Fermi level in mid-gap (1.54 eV at the valence-band top and −6.83 eV at the conduction-band bottom), under the conditions of growth that favour the defect most, with chemical potentials, counted from the elements at 0 K, of −3.09 eV for Na and −8.23 eV for Er, in equilibrium with Cl₂ gas at 1000 K and 1 bar, solid NaCl from the Materials Project and solid CsCl from the Materials Project. Under the conditions that favour it least, it costs 6.01 eV more. Where the energy is below zero, the defect would form until it had moved the Fermi level.", "At a charge of −1 the defect can capture an electron from the conduction-band bottom, which frees 4.97 eV. Its luminescence isn't settled, since its levels aren't, so these numbers are only for information. The atoms then move, by 9.6 amu^½ Å in mass-weighted distance, and give 1.98 eV to phonons, so the emission peaks at 2.99 eV. Of that relaxation, 0.38 eV is the correction for the cell's size, mostly for the ions' polarisation beyond it. The motion and its forces are only those within the cell. By the forces that set off that motion, the phonons' mean energy is 28 meV, and so the Huang–Rhys factor is 72. That makes the band 0.55 eV wide at half its height in the cold, and 0.79 eV at 300 K. The two states' parabolas cross 1.1 eV up, which is the classical barrier to capture without light. Any error in HSE06's gap passes into these energies.", "At a charge of +4 and 0 at least one starting structure didn't settle, or rearranged the whole cell, and is left out. That near the valence-band top, and at so high a charge, (+3/+2) may not lie in the gap at all, given the error of the correction for the cell's size.", "These further numbers aren't settled. A state at a charge of +4 isn't counted, since the whole cell rearranged. If it is counted, then by r²SCAN+rVV10's own states, at +4, +3, +2, +1, 0, −1 and −2, the uncounted state at a charge of +4 misses being stable by 0.53 eV."], "on_the_method": {"known_error": "This sort of defect wasn't checked systematically, but donors' levels deeper than 0.1 eV were 0.4 eV from measured ones on average, and anion vacancies' 0.6 eV; formation energies were 0.5 eV off for Schottky and Frenkel pairs, nearly all in halides, and a like calculation of neutral oxygen vacancies was 0.8 eV off."}}, "run_times": {"this_property": ["Our DFT code, r²SCAN single point, 2 runs (10 atoms): 7 s (3×3×3 k-mesh) and 7 s (5×5×5 k-mesh) on 4 vCPUs (AMD EPYC).", "Our DFT code, r²SCAN single point with band energies, 3 runs (10 atoms): from 7 s (3×3×3 k-mesh, bands at 2 k-points) to 10 s (3×3×3 k-mesh, bands at 20 k-points) on 4 vCPUs (AMD EPYC), summing to 26 s.", "Our DFT code, HSE06 single point (10 atoms, 16 k-points): 16 s on 16 vCPUs (AMD EPYC).", "Our DFT code, r²SCAN DFPT Γ-point phonons, permittivity and Born charges with their ground state (10 atoms, 3×3×3 k-mesh, 4×4×4 k-mesh for the field's response in a reduced basis, 10×10×10 k-mesh for the sum of the electric susceptibility): 4.0 min on 4 vCPUs (AMD EPYC).", "pydefect, finite-size charge corrections, 31 runs: 2 to 4 s each on 4 vCPUs, summing to 75 s.", "Its runs, timed or not, include those on the perfect crystal, and any on an element, but not those behind its hull of competing phases."]}}